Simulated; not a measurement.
{"series": "Loss of NMe2 from Mo(NMe2)ₙ as a radical, in the gas", "what_changes": "the number of ligands, n", "about": "These values are gathered from the members' own records, and the series may have further members that aren't given here. A pair of members is compared in the methods that have both. The methods disagree on it if two put it in opposite orders, each by more than any stated margin, and it's otherwise too close to tell if one is within that margin. Signs are counted likewise. A percentage is null where the mean size is within the margin. Agreement between methods doesn't show that they're right.", "quantities": [{"quantity": "the reaction's enthalpy at 298 K, in kJ/mol", "methods_and_checks": ["Single points, in Gaussian bases, on PBE0-D3(BJ) structures, with shared vibrational and spin–orbit terms. CCSD(T) is in a triple-zeta basis, with MP2's correction to quadruple zeta. A member may never have been made. The check that follows covers only the members that are marked as within it. On 30 measured transition metals' bond enthalpies (nearly all to F, Cl or methyl, and none of them to Zr or Hf), ωB97M-V is off by a mean of 18 kJ/mol (4.8%), and passes the marks that were set beforehand."], "members": [{"member": "Mo(NMe2)6", "ωB97M-V": 141.8, "PBE0-D3(BJ)": 156.1, "r²SCAN-D4": 185.1, "ωB97M(2)": 208.8}, {"member": "Mo(NMe2)5", "ωB97M-V": 108.4, "PBE0-D3(BJ)": 118.8, "r²SCAN-D4": 142.1, "ωB97M(2)": 140.0}, {"member": "Mo(NMe2)4", "ωB97M-V": 292.1, "PBE0-D3(BJ)": 272.7, "r²SCAN-D4": 268.5, "ωB97M(2)": 315.8, "CCSD(T)": 302.1}], "agreement": {"margin": 4.0, "all methods": {"on_each_member's_sign": {"agree": 3, "disagree": 0}, "on_each_pair's_order": {"agree": 3, "disagree": 0}}, "PBE0-D3(BJ) against ωB97M-V": {"on_each_member's_sign": {"agree": 3, "disagree": 0}, "on_each_pair's_order": {"agree": 3, "disagree": 0}, "mean_difference": 1.77, "mean_absolute_difference_as_percent_of_the_mean_size": 8.1, "mean_absolute_difference_in_changes_between_members_as_percent_of_their_mean_size": 18.3}, "r²SCAN-D4 against ωB97M-V": {"on_each_member's_sign": {"agree": 3, "disagree": 0}, "on_each_pair's_order": {"agree": 3, "disagree": 0}, "mean_difference": 17.8, "mean_absolute_difference_as_percent_of_the_mean_size": 18.6, "mean_absolute_difference_in_changes_between_members_as_percent_of_their_mean_size": 36.4}, "ωB97M(2) against ωB97M-V": {"on_each_member's_sign": {"agree": 3, "disagree": 0}, "on_each_pair's_order": {"agree": 3, "disagree": 0}, "mean_difference": 40.8, "mean_absolute_difference_as_percent_of_the_mean_size": 22.6, "mean_absolute_difference_in_changes_between_members_as_percent_of_their_mean_size": 23.6}}}, {"quantity": "the length of the bond that breaks, in Å", "methods_and_checks": ["Relaxed in PBE0-D3(BJ), in the DFT code. On 33 measured gas-phase bond lengths, PBE0-D3(BJ) is off by a mean of 0.009 Å (0.5%), and passes the marks that were set beforehand."], "members": [{"member": "Mo(NMe2)6", "PBE0-D3(BJ)": 2.021}, {"member": "Mo(NMe2)5", "PBE0-D3(BJ)": 2.013}, {"member": "Mo(NMe2)4", "PBE0-D3(BJ)": 1.934}]}]}